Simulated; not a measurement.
{"series": "Ti(CH3)Cl3* + H* → Ti(CH3)Cl2* + HCl*, on the clean faces of conductors", "what_changes": "the face", "about": "These values are gathered from the members' own records, and the series may have further members that aren't given here. A pair of members is compared in the methods that have both. The methods disagree on it if two put it in opposite orders, each by more than any stated margin, and it's otherwise too close to tell if one is within that margin. Signs are counted likewise. A percentage is null where the mean size is within the margin. Agreement between methods doesn't show that they're right.", "quantities": [{"quantity": "the reaction's energy, in eV", "methods_and_checks": ["Plane-wave PAW DFT. rev-vdW-DF2 made the structures and vibrations, from starts that learned potentials proposed, and r²SCAN+rVV10, optB88-vdW and RPBE are single points on those structures. optB88-vdW is close kin to rev-vdW-DF2, so their agreement shows little, and RPBE has no dispersion, so it binds large fragments too weakly. A star marks what is adsorbed. Each fragment is alone in its cell on a clean face, where a film that grows is crowded and rough. Energies are electronic, with no zero-point energy unless they say so. Against 9 binding energies of H, O and small molecules on Ru, Rh and Ir, derived from measurements, the mean absolute error was 0.33 eV (29% of the mean size) in rev-vdW-DF2, 0.49 (43%) in r²SCAN+rVV10, 0.33 (29%) in optB88-vdW and 0.29 (25%) in RPBE. In rev-vdW-DF2, all of them were too strong. RPBE's error is mostly that of NH₃ and two alkanes, which it binds too weakly or not at all. In rev-vdW-DF2, 7 differences between them of over 0.2 eV (0.61 on average) were 25% off, and 100% had the right sign. So rev-vdW-DF2 missed our pass mark (0.2 eV and 25%, with differences under 50% off and 85% right in sign). Trends between faces are barely tested. No measured case had a halogen, a precursor or a large ligand, or was on Mo or a compound. In all 26 whole reactions that were checked against tabulated enthalpies (of metal halides, carbonyls and RuO₄), all four methods put the way from the gaseous precursor to the film too far uphill, by a mean 1.6 to 1.9 eV a molecule (47% to 57% of the mean size). Their spread doesn't show this error, and how it's shared among the steps is unknown."], "members": [{"member": "Al₃Ti(110)", "note": "Ti(CH3)Cl2* has a moment in r²SCAN+rVV10 that differs from rev-vdW-DF2's by over 2 μB, so that energy may include the slab's own magnetism.", "rev-vdW-DF2": 1.72, "r²SCAN+rVV10": 1.71, "optB88-vdW": 1.75, "RPBE": 1.31}, {"member": "C49-TiSi₂(021)", "note": "Ti(CH3)Cl3* is taken as it lands from the gas, with no full bond from its Ti to the slab. A form with one may be much lower, and may be the one in which it lands on another face. Ti(CH3)Cl2* moves an atom of the slab by 1.48 Å, so it doesn't simply lie on the face as that was cut.", "rev-vdW-DF2": 0.19, "r²SCAN+rVV10": 0.26, "optB88-vdW": 0.35, "RPBE": 0.84}, {"member": "C54-TiSi₂(111)", "rev-vdW-DF2": 1.29, "r²SCAN+rVV10": 1.41, "optB88-vdW": 1.4, "RPBE": 1.34}, {"member": "Ti₅Si₃(0001)", "note": "Ti(CH3)Cl3* has no spin in r²SCAN+rVV10, which would make the slab a stronger magnet. Its energy includes rev-vdW-DF2's change with spin less the clean slab's, of -0.03 eV. Ti(CH3)Cl3* had the program's warning on its electronic state: unconfirmed state. H* has no spin in r²SCAN+rVV10, which would make the slab a stronger magnet. Its energy includes rev-vdW-DF2's change with spin less the clean slab's, of -0.03 eV. H* had the program's warning on its electronic state: changed order, unconfirmed state. Ti(CH3)Cl2* has no spin in r²SCAN+rVV10, which would make the slab a stronger magnet. Its energy includes rev-vdW-DF2's change with spin less the clean slab's, of -0.03 eV. Ti(CH3)Cl2* had the program's warning on its electronic state: unconfirmed state. HCl* has no spin in r²SCAN+rVV10, which would make the slab a stronger magnet. Its energy includes rev-vdW-DF2's change with spin less the clean slab's, of -0.01 eV. HCl* had the program's warning on its electronic state: unconfirmed state.", "rev-vdW-DF2": 1.79, "r²SCAN+rVV10": 1.91, "optB88-vdW": 1.84, "RPBE": 1.7}, {"member": "γ-TiAl(110)", "note": "Ti(CH3)Cl2* has a moment, but r²SCAN+rVV10 would make the whole slab a magnet. So that method ran without spin, and its energy includes rev-vdW-DF2's change with spin, of -0.01 eV. Ti(CH3)Cl2* has a moment in RPBE that differs from rev-vdW-DF2's by over 2 μB, so that energy may include the slab's own magnetism.", "rev-vdW-DF2": 2.13, "r²SCAN+rVV10": 2.32, "optB88-vdW": 2.16, "RPBE": 1.74}]}, {"quantity": "the barrier, as the rise from the reactants to the highest of them, the top and the products, in eV"}]}